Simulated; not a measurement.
{"material": "amorphous Ba₀.₈Nb₀.₂O₁.₁₁N₀.₁₂ on 4H-SiC", "family": "amorphous insulators on GaN and silicon carbide", "design": {"channel": "4H-SiC", "host": "Ba", "guest": "Nb", "share": 0.2, "nitrogen": 0.1}, "what": "one cell of amorphous Ba₀.₈Nb₀.₂O₁.₁₁N₀.₁₂", "formula": "Ba32Nb8N4O46", "method": "Quenched from the melt with the learned potential PET-MAD, which also gave the vibrations, and relaxed with its cell in r²SCAN (our DFT code). The gap with vibrations is from one snapshot, so its difference from the gap at rest is noisy. A gap is at Γ. It passes over one filled level for every 20 anions, and up to as many empty ones that are spread over fewer than ten atoms. The optical permittivity is from r²SCAN in VASP.", "check_against_measurements": {"summary": "Barriers for holes were compared with 18 photoemission values from three groups, mostly of simple oxides on GaN. A change of insulator within one group's values was 0.63 eV off, against 1.03 eV for predicting no change, but among the metal oxides alone it was hardly better than predicting no change. Barriers for electrons failed the same check (1.6 eV off, no better than no change), and oxynitrides, the interface's own dipole and the other properties are unchecked.", "properties": {"barrier for holes": {"bar": "missed, with an error in a change of 0.63 eV, where 0.5 was allowed and predicting no change gives 1.03", "least_change_taken_as_resolved": "0.65 eV"}}, "failed": {"barrier for electrons": "an error in a change of 1.63 eV, against a bar of 0.50 and 1.60 for predicting no change"}}, "known_limit": "Against 12 measured cases on GaN and SiC, ten of this method's conduction edges were within about 0.8 eV, as often high as low. MgO's was about 3 eV too low, and that of an oxide of Al and Ti 1.5 eV too high. So a change in the barrier for electrons between insulators was no better than predicting none.", "caveats": ["By our own rule, a cell is partly crystallised if its cations' strongest Bragg peak is over half a perfect crystal's. Glassy ones have 0.15 to 0.4 of it, and some lie between.", "The hybrid's gaps of these glasses can miss those of real films by about 2 eV either way. Silica's is 9.9 eV against a measured 8.9 (Afanas'ev and Stesmans, 2000), and MgO's barriers on GaN are 2.3 eV for holes and 0.1 for electrons, against a measured 1.2 and 2.8 (Supardan and colleagues, 2019)."], "quench_ps": 13.8, "partly_crystallised": false, "gap_ev": {"r2scan": 2.438, "hse06": 3.153, "dielectric_dependent_pbe0": 4.246, "dielectric_dependent_pbe0_with_vibrations": 4.5}, "cations": {"Ba": {"anions_around": 5.188, "median_bond_angstrom": 2.678}, "Nb": {"anions_around": 4.5, "median_bond_angstrom": 1.897}}, "largest_force_left_ev_angstrom": 0.054, "structure_from_learned_potential": {"lattice_angstrom": [[12.788, 0.0, 0.0], [0.0, 12.788, 0.0], [0.0, 0.0, 12.788]], "sites_fractional": [["Ba", 0.9336, 0.0744, 0.599], ["Nb", 0.4678, 0.7607, 0.7712], ["Ba", 0.9433, 0.216, 0.0387], ["Ba", 0.6189, 0.3295, 0.5558], ["Nb", 0.3823, 0.2874, 0.6933], ["Ba", 0.1959, 0.7161, 0.862], ["Ba", 0.5338, 0.8529, 0.3031], ["Ba", 0.8803, 0.5402, 0.5663], ["O", 0.3492, 0.7013, 0.6983], ["Ba", 0.3737, 0.9215, 0.9853], ["O", 0.677, 0.8539, 0.155], ["O", 0.9395, 0.6625, 0.2013], ["Ba", 0.5847, 0.5654, 0.2853], ["Nb", 0.0319, 0.7787, 0.6025], ["O", 0.2631, 0.352, 0.6443], ["O", 0.5581, 0.6491, 0.7971], ["O", 0.18, 0.4938, 0.4493], ["Ba", 0.0595, 0.7775, 0.095], ["O", 0.2715, 0.6227, 0.0804], ["Nb", 0.9424, 0.0396, 0.3209], ["Ba", 0.8295, 0.3179, 0.3103], ["O", 0.5477, 0.209, 0.1521], ["Ba", 0.7017, 0.0507, 0.1519], ["O", 0.5195, 0.4607, 0.4466], ["O", 0.3874, 0.648, 0.318], ["Nb", 0.3398, 0.6999, 0.1875], ["Nb", 0.2073, 0.2466, 0.2203], ["O", 0.9316, 0.4472, 0.4095], ["Ba", 0.1745, 0.0098, 0.7744], ["Ba", 0.2389, 0.1068, 0.5194], ["O", 0.9924, 0.9313, 0.2332], ["Ba", 0.8212, 0.7873, 0.2907], ["O", 0.0675, 0.0674, 0.3991], ["Ba", 0.3377, 0.8227, 0.524], ["O", 0.0892, 0.1632, 0.6676], ["O", 0.6619, 0.2258, 0.3952], ["Ba", 0.6564, 0.4706, 0.8291], ["Ba", 0.0689, 0.3337, 0.4901], ["O", 0.2017, 0.744, 0.2426], ["Ba", 0.4132, 0.5455, 0.9618], ["O", 0.0726, 0.2873, 0.1831], ["O", 0.8809, 0.1297, 0.2161], ["O", 0.6197, 0.0267, 0.3359], ["O", 0.3517, 0.1902, 0.7995], ["O", 0.0461, 0.6784, 0.711], ["O", 0.0318, 0.9149, 0.6622], ["N", 0.6957, 0.0561, 0.5671], ["O", 0.5237, 0.8132, 0.634], ["O", 0.3919, 0.7417, 0.9045], ["O", 0.6495, 0.7193, 0.4104], ["Ba", 0.5038, 0.0209, 0.6769], ["Ba", 0.5602, 0.6052, 0.5716], ["O", 0.291, 0.3529, 0.1707], ["Ba", 0.8617, 0.522, 0.0926], ["O", 0.3131, 0.9699, 0.648], ["O", 0.4866, 0.382, 0.7254], ["O", 0.1499, 0.7448, 0.5193], ["Nb", 0.6331, 0.3155, 0.09], ["Nb", 0.7268, 0.0913, 0.4316], ["O", 0.375, 0.8438, 0.1681], ["N", 0.6885, 0.4151, 0.1779], ["Ba", 0.4728, 0.1593, 0.3393], ["O", 0.8662, 0.1688, 0.4364], ["O", 0.7464, 0.2355, 0.0366], ["O", 0.2429, 0.2487, 0.362], ["O", 0.1922, 0.8907, 0.9406], ["O", 0.5108, 0.8926, 0.834], ["O", 0.7569, 0.594, 0.9512], ["O", 0.0484, 0.6265, 0.967], ["O", 0.9781, 0.384, 0.9546], ["Ba", 0.3746, 0.2605, 0.9944], ["Ba", 0.2145, 0.9486, 0.2657], ["O", 0.3575, 0.9883, 0.3921], ["O", 0.2564, 0.129, 0.1502], ["N", 0.9154, 0.7457, 0.5232], ["Ba", 0.2022, 0.5533, 0.6289], ["Ba", 0.1129, 0.3205, 0.7901], ["Ba", 0.6283, 0.7381, 0.0041], ["Ba", 0.0654, 0.6305, 0.3615], ["Ba", 0.3403, 0.4464, 0.3656], ["N", 0.833, 0.9693, 0.3919], ["O", 0.0311, 0.4437, 0.6681], ["O", 0.4358, 0.2092, 0.5812], ["O", 0.7062, 0.4906, 0.6407], ["Ba", 0.7281, 0.841, 0.5501], ["O", 0.2669, 0.4059, 0.9235], ["O", 0.4817, 0.6535, 0.1269], ["Ba", 0.9365, 0.5558, 0.8361], ["Ba", 0.138, 0.4682, 0.0573], ["O", 0.5444, 0.3785, 0.9864]]}, "structure_after_r2scan": {"lattice_angstrom": [[12.613, -0.041, -0.027], [-0.041, 12.894, 0.094], [-0.027, 0.094, 12.866]], "sites_fractional": [["Ba", 0.9409, 0.0616, 0.5927], ["Nb", 0.4689, 0.7598, 0.7707], ["Ba", 0.9434, 0.2191, 0.0402], ["Ba", 0.6209, 0.3312, 0.5575], ["Nb", 0.3832, 0.2803, 0.6974], ["Ba", 0.1884, 0.7303, 0.8506], ["Ba", 0.5356, 0.8555, 0.3016], ["Ba", 0.8831, 0.5427, 0.5675], ["O", 0.3481, 0.7042, 0.6966], ["Ba", 0.3771, 0.9204, 0.9822], ["O", 0.6785, 0.8548, 0.1547], ["O", 0.9446, 0.6548, 0.1989], ["Ba", 0.5847, 0.5661, 0.2837], ["Nb", 0.0384, 0.7767, 0.5979], ["O", 0.2653, 0.351, 0.6515], ["O", 0.5546, 0.646, 0.7983], ["O", 0.1812, 0.4922, 0.4551], ["Ba", 0.0618, 0.7753, 0.0926], ["O", 0.2674, 0.6282, 0.0826], ["Nb", 0.9417, 0.0337, 0.319], ["Ba", 0.8371, 0.315, 0.3079], ["O", 0.5411, 0.2081, 0.1517], ["Ba", 0.7025, 0.0504, 0.1538], ["O", 0.5209, 0.4618, 0.4476], ["O", 0.3844, 0.6438, 0.315], ["Nb", 0.3397, 0.7029, 0.1867], ["Nb", 0.1965, 0.2556, 0.2229], ["O", 0.9276, 0.442, 0.4178], ["Ba", 0.185, 0.0185, 0.7739], ["Ba", 0.2417, 0.1024, 0.5143], ["O", 0.9906, 0.9262, 0.233], ["Ba", 0.8259, 0.7831, 0.2887], ["O", 0.068, 0.053, 0.4014], ["Ba", 0.3421, 0.8258, 0.5238], ["O", 0.0882, 0.163, 0.668], ["O", 0.6644, 0.2257, 0.4002], ["Ba", 0.6542, 0.4703, 0.8315], ["Ba", 0.0696, 0.3321, 0.5003], ["O", 0.2016, 0.7489, 0.2423], ["Ba", 0.4095, 0.5497, 0.9645], ["O", 0.0601, 0.3021, 0.1917], ["O", 0.8851, 0.1259, 0.2126], ["O", 0.6171, 0.0311, 0.3356], ["O", 0.3498, 0.1842, 0.8043], ["O", 0.0419, 0.6724, 0.7025], ["O", 0.047, 0.9078, 0.664], ["N", 0.7025, 0.0528, 0.5663], ["O", 0.5273, 0.8133, 0.6353], ["O", 0.3869, 0.7441, 0.9003], ["O", 0.6481, 0.7191, 0.4103], ["Ba", 0.5129, 0.0192, 0.6786], ["Ba", 0.56, 0.6069, 0.5705], ["O", 0.2844, 0.3587, 0.1719], ["Ba", 0.8561, 0.5192, 0.0927], ["O", 0.3213, 0.9702, 0.6474], ["O", 0.493, 0.3687, 0.7305], ["O", 0.1566, 0.7394, 0.5177], ["Nb", 0.6292, 0.3148, 0.0921], ["Nb", 0.7281, 0.0908, 0.4308], ["O", 0.3771, 0.8467, 0.1662], ["N", 0.6853, 0.411, 0.1818], ["Ba", 0.4732, 0.1632, 0.3407], ["O", 0.8721, 0.1602, 0.4303], ["O", 0.7437, 0.2387, 0.0365], ["O", 0.2381, 0.25, 0.3625], ["O", 0.1906, 0.8984, 0.9407], ["O", 0.5209, 0.8871, 0.8359], ["O", 0.7544, 0.5969, 0.9509], ["O", 0.0494, 0.632, 0.958], ["O", 0.9732, 0.3882, 0.9556], ["Ba", 0.3671, 0.2617, 0.9987], ["Ba", 0.2127, 0.9515, 0.2599], ["O", 0.3562, 0.9904, 0.3902], ["O", 0.2349, 0.1407, 0.1474], ["N", 0.9202, 0.7504, 0.5168], ["Ba", 0.2052, 0.551, 0.6333], ["Ba", 0.1099, 0.3183, 0.7942], ["Ba", 0.6291, 0.7429, 0.0007], ["Ba", 0.0729, 0.6299, 0.3607], ["Ba", 0.3399, 0.4459, 0.3662], ["N", 0.8262, 0.9658, 0.3843], ["O", 0.0311, 0.4404, 0.6721], ["O", 0.435, 0.2061, 0.5847], ["O", 0.706, 0.4941, 0.6438], ["Ba", 0.7309, 0.8399, 0.5464], ["O", 0.2626, 0.408, 0.9255], ["O", 0.4814, 0.6578, 0.1257], ["Ba", 0.9336, 0.5552, 0.8351], ["Ba", 0.1332, 0.4753, 0.0562], ["O", 0.54, 0.3804, 0.9906]]}, "run_times": ["r²SCAN and HSE06 on the channel's crystal in our DFT code (8 atoms): 8 s on 16 vCPUs (Intel Xeon).", "melt, quench and vibrations of the glass with PET-MAD, 6 runs (90 atoms): 1,623 to 1,801 s each on 4 vCPUs (AMD EPYC).", "r²SCAN relaxation of the glass in our DFT code, 6 runs (90 atoms): 170 to 760 s each on 16 vCPUs (AMD EPYC, Intel Xeon).", "levels of the glass in our DFT code, once with HSE06 and twice with dielectric-dependent PBE0, 6 runs (90 atoms): 284 to 591 s each on 16 vCPUs (AMD EPYC, Intel Xeon).", "melt and quench of the insulator on the channel with PET-MAD, 10 runs (269 atoms): 977 to 3,625 s each on 16 vCPUs (AMD EPYC).", "r²SCAN relaxation of the stack in our DFT code, 10 runs (365 atoms): 337 to 816 s each on 16 vCPUs (AMD EPYC, Intel Xeon)."]}